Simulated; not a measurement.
{"formula": "SrIr2Zn3", "space_group": "Cmcm", "property": "relaxed structure and formation energy", "method": {"name": "r²SCAN", "program": "dft", "known_error": "On alloys and other crystals with few anions or none in our tests, it missed measured formation enthalpies by 0.05 eV per atom and volumes by 1.5% on average. Its competing phases and elements may have used any of our builds. Put on one zero, their energies agreed within 0.13 meV per atom in nine of ten, but about one magnetic run in fifty ended in another state."}, "notes": ["A learned potential took the relaxation's first steps, and DFT finished it. No distortion of lower symmetry was looked for, except any that an order of spins or orbitals brings, so the crystal may be unstable against one.", "The values with spin–orbit coupling rest on a further run, with no atom moved. All the others leave it out.", "The hull is built from a list of measured and predicted phases of these elements, in the same method. Most of those were relaxed by a learned potential and then loosely by DFT, which in a few left the potential's cell as it was.", "In our tests the cohesive energies of 22 transition metals missed by 0.4 eV per atom on average, and a compound carries its elements' errors in proportion.", "The states at the Fermi level are averaged over about 0.1 eV.", "A label such as Zn1 counts that element's sites, in the structure's order.", "The formation energy is relative to fcc Sr (ferromagnetic in r²SCAN, unlike the real metal; the moments lower that metal by about 8 meV per Sr atom), fcc Ir and hcp Zn."], "values": {"formation_energy_eV_per_atom": -0.375, "energy_above_hull_meV_per_atom": 8, "cohesive_energy_eV_per_atom": 3.78, "band_gap_eV": 0.0, "states_at_fermi_level_per_eV_per_atom": 0.51, "unenhanced_sommerfeld_coefficient_mJ_per_K2_per_mol_of_atoms": 1.19, "density_g_per_cm3": 9.96, "volume_Å3_per_atom": 18.57, "magnetic_order": "none", "formation_energy_with_spin_orbit_eV_per_atom": -0.373, "band_gap_with_spin_orbit_eV": 0.0, "states_at_fermi_level_with_spin_orbit_per_eV_per_atom": 0.47, "dimensions_of_bonding": 3, "is_polar": false, "nearest_neighbours_Å": {"Ir–Zn": 2.51, "Sr–Zn": 3.06}, "neighbours": {"Sr": "11 Zn at 3.06 to 3.73 Å, 8 Ir (4 at 3.39 and 4 at 3.73 Å) and 2 Sr at 3.83 Å", "Ir": "6 Zn (2 at 2.51, 2 at 2.54 and 2 at 2.58 Å), 2 Ir at 2.83 Å and 2 Sr at 3.39 Å", "Zn1": "4 Ir at 2.54 Å, 4 Zn (2 at 2.63 and 2 at 2.92 Å) and 3 Sr (1 at 3.12 and 2 at 3.70 Å)", "Zn2": "4 Ir (2 at 2.51 and 2 at 2.58 Å), 3 Zn (1 at 2.63 and 2 at 3.01 Å) and 4 Sr (1 at 3.06, 2 at 3.48 and 1 at 3.73 Å) [1 more Zn at 3.71 Å]"}, "lowest_mixture_of_other_formulas": [{"formula": "SrIrZn3", "space_group": "P4/nmm", "share_of_atoms": 0.482, "formation_energy_eV_per_atom": -0.379, "structure_is_from": "OQMD"}, {"formula": "Sr3Ir7Zn2", "space_group": "R-3m", "share_of_atoms": 0.281, "formation_energy_eV_per_atom": -0.36, "structure_is_by_analogy": true}, {"formula": "Ir4Zn9", "space_group": "I4/mmm", "share_of_atoms": 0.237, "formation_energy_eV_per_atom": -0.305, "structure_is_from": "our own calculations"}], "energy_above_that_mixture_meV_per_atom": -19}, "structure": {"cell": {"a": 9.743, "b": 8.091, "c": 5.654}, "sites": [["Sr", "4c", 0, 0.1597, 0.25], ["Ir", "8e", 0.2866, 0, 0], ["Zn", "4c", 0, 0.5452, 0.25], ["Zn", "8g", 0.1985, 0.7659, 0.25]], "relaxed_in": "r²SCAN", "before_relaxation": {"source": "a calculated one from the Open Quantum Materials Database", "space_group": "Cmcm", "cell": {"a": 9.778, "b": 8.219, "c": 5.684}, "sites": [["Sr", "4c", 0, 0.1581, 0.25], ["Ir", "8e", 0.2841, 0, 0], ["Zn", "4c", 0, 0.5408, 0.25], ["Zn", "8g", 0.1976, 0.7653, 0.25]]}}, "notes_on_the_results": {"notes": ["The crystal lies 8 meV per atom above another structure of this formula, one built by analogy with a form of LaIr₂Zn₃, in space group P6/mmm. That structure has a formation energy of −0.383 eV per atom and 17.8 Å³ per atom, and is listed with 18 atoms in its primitive cell. On its own mesh of k-points, that structure's gap is zero in r²SCAN.", "The relaxed crystal is itself among the listed phases, one from OQMD.", "No lower state came from starting with parallel or opposed spins."]}, "run_times": {"relaxation_and_ground_state": ["The learned potential PET-MAD, first guess at the structure, which DFT may not use (12 atoms): 12 s on 4 vCPUs (AMD EPYC).", "r²SCAN single point, 8 runs (12 atoms): from 12 s (36 k-points, spin-polarised) to 33 s (160 k-points, spin-polarised, light settings) on 4 vCPUs (AMD EPYC), summing to 2.8 min.", "r²SCAN single point, 4 runs: from 10 s (12 atoms, 420 k-points) to 21 s (24 atoms, 96 k-points, spin-polarised, light settings) on 16 vCPUs (AMD EPYC), summing to 55 s.", "r²SCAN relaxation (12 atoms, 180 k-points, 6 steps): 11 s on 16 vCPUs (AMD EPYC).", "r²SCAN single point with band energies (12 atoms, 200 k-points, bands at 180 k-points): 15 s on 16 vCPUs (AMD EPYC).", "r²SCAN single point with density of states (12 atoms, 105 k-points, 840-point k-mesh for the density of states): 12 s on 16 vCPUs (AMD EPYC).", "r²SCAN+SOC single point with density of states (12 atoms, 105 k-points, 840-point k-mesh for the density of states): 38 s on 16 vCPUs (AMD EPYC).", "Together these used 47 vCPU-minutes."]}}